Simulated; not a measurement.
{"material": "amorphous SiO₂/largely crystalline HfO₂ with an oxide layer of 75% Po and 25% La", "family": "dipole layers between amorphous silica and largely crystalline hafnia", "design": {"dopant": "La", "codopant": "Po", "share": 75}, "added_cations_1e14_per_cm2": {"La": 1.81, "Po": 5.44}, "method": "Learned potentials made this structure. NEP89 quenched the two films, and PET-MAD relaxed them, and then, with every mass set to 25 u, melted the middle of the stack at 5000 K, held it at 3200 K for 4.5 ps, cooled it to 1400 K in 9 ps and then to 100 K, and relaxed it. r²SCAN at 500 eV (PAW, Γ point, dipole correction) then relaxed it for up to 12 steps, towards 0.12 eV/Å. Atoms tagged 0 stayed where the potentials put them, and those tagged 2 moved as one body. The undoped stacks' and crystalline oxides' values were calculated beforehand in the DFT code, with the same PAW files. A threshold shift is the vacuum step of a blank, which is the same stack with a layer of HfO₂, less this stack's.", "check_against_measurements": "This method missed its check: for six elements, differences between mean shifts were 0.32 V off, where 0.25 was allowed and predicting no change gives 0.44. That supports a large change's direction, and not its size. The other quantities are unchecked. No measured shift was compared for Po.", "limits": "There is no silicon channel, gate metal or fixed charge, and the layer was put at the interface by hand. The potentials have no explicit long-range electrostatics. PET-MAD's energies favour large dipoles more than r²SCAN's do, so it probably exaggerates differences between layers. The slab's free faces can set its gap. The melt's height is fixed by an assumed volume for each oxide, which the added thickness mostly repeats.", "note": "This is one small glass. Its step scatters from glass to glass by 0.6 to 1.2 V, depending on the layer, so only the mean of many is a prediction. A state's shares are as the DFT code divides it among the atoms, and another division would give other shares.", "zero_of_the_shifts": "The blank only adds HfO₂ to HfO₂, which should shift nothing, yet its vacuum step lies 0.26 ± 0.05 V from that of the stack with no layer, for an unknown cause. So the zero of these shifts is unsure by about that much, and those from the blank were mostly more negative than the measured ones.", "threshold_shift_of_all_cells_V": {"mean": -0.697, "standard_error": 0.066, "cells": 127, "mean_from_the_stack_with_no_layer": -0.438}, "r2SCAN": {"vacuum_step_hafnia_less_silica_eV": -0.773, "slab_gap_eV": 3.044, "highest_filled_state_shares": {"O": 0.95, "Si": 0.0, "Hf": 0.05, "Po": 0.0, "La": 0.0}, "lowest_empty_state_shares": {"O": 0.48, "Si": 0.04, "Hf": 0.01, "Po": 0.44, "La": 0.03}, "threshold_shift_V": -0.177, "largest_force_left_eV_per_angstrom": 0.661, "dopants": {"La": {"effective_coordination_number": 5.87, "oxygen_bond_angstrom": 2.451, "share_of_its_oxygens_on_Si": 0.45, "share_of_its_oxygens_on_Hf": 0.55}, "Po": {"effective_coordination_number": 3.85, "oxygen_bond_angstrom": 2.096, "share_of_its_oxygens_on_Si": 0.48, "share_of_its_oxygens_on_Hf": 0.43}}, "Si_O_Si_bridges": 37, "oxygens_on_one_Si": 22, "O_O_bonds": 0}, "structure_from_the_learned_potentials": {"cell_angstrom": [10.5, 10.5, 29.0], "elements": "O O O O Si O O Si O O O Si O O Si O O Si O O O O O O O O O O Si O Si O Si O O Si O Si O O O O Si O Si O O Si O O Si Si Si O O Si O O O O O Si Si O Si Si O Si Si Si O O O O O O O O O O Hf Hf Hf Hf Hf O Hf O O Hf Hf O O O O O O O O Hf O O O Hf Hf O Hf O O Hf Hf O Hf O O Hf O O O O O O Hf O O Hf Hf Hf O O Hf Hf Hf O Hf O O O O O O O O O Po La O O O La Po O O O Po O Po O O O O O O Po O O Po", "tags": "01000010101100001000110010110110011101110110101010101000111111100011011021212121222121112212122222112212122111122221211112211211211122221111122111111111111111111111111", "positions_angstrom": [[1.927, 1.31, 7.476], [8.707, 7.118, 11.422], [3.949, 4.829, 5.704], [0.362, 1.265, 5.355], [1.901, 1.433, 5.843], [4.692, 8.739, 5.22], [2.311, 1.756, 16.002], [2.369, 4.428, 5.834], [5.052, 0.99, 11.832], [0.579, 6.617, 7.278], [1.7, 3.988, 11.265], [5.186, 4.79, 11.591], [9.398, 4.539, 7.055], [5.057, 4.369, 7.905], [8.849, 8.543, 5.9], [2.846, 0.21, 5.328], [5.775, 8.128, 11.944], [0.757, 1.27, 8.592], [10.086, 7.746, 5.179], [2.122, 8.178, 5.699], [8.36, 2.03, 12.87], [0.663, 6.556, 15.171], [7.41, 8.107, 5.267], [7.438, 3.297, 8.281], [5.288, 2.313, 9.486], [5.612, 6.641, 6.514], [5.031, 7.862, 9.324], [3.272, 8.416, 11.158], [5.364, 5.053, 6.474], [5.494, 7.057, 14.814], [9.209, 1.245, 16.934], [6.166, 9.104, 7.338], [8.04, 3.655, 6.804], [0.478, 2.618, 9.442], [0.111, 5.132, 9.4], [0.363, 9.951, 10.809], [9.86, 1.13, 7.787], [8.192, 0.681, 11.993], [8.644, 4.484, 13.872], [9.585, 3.862, 11.461], [2.357, 2.89, 5.281], [9.647, 0.318, 11.371], [9.356, 3.303, 13.002], [6.804, 4.389, 5.993], [4.638, 1.141, 13.37], [1.598, 4.3, 7.29], [0.968, 6.618, 17.816], [5.981, 8.136, 6.031], [1.286, 6.962, 12.198], [1.528, 5.65, 5.08], [5.724, 1.064, 10.391], [9.491, 1.085, 6.2], [6.019, 3.647, 8.997], [8.904, 10.156, 5.748], [3.611, 9.394, 7.526], [0.962, 7.053, 5.761], [7.32, 0.985, 10.631], [2.303, 9.112, 16.458], [10.338, 8.69, 9.918], [1.239, 0.221, 9.702], [6.209, 4.513, 10.346], [0.717, 5.67, 16.513], [4.661, 7.633, 10.905], [8.875, 8.168, 7.474], [4.966, 9.235, 8.417], [0.256, 5.11, 7.793], [4.312, 6.073, 11.147], [0.315, 3.874, 10.423], [3.306, 9.262, 5.927], [2.222, 8.275, 12.369], [5.192, 10.359, 9.494], [8.444, 2.309, 5.98], [2.44, 6.674, 23.858], [2.465, 0.387, 20.312], [2.436, 1.425, 23.861], [9.586, 5.461, 20.098], [5.938, 9.114, 23.917], [5.755, 2.901, 20.043], [4.185, 1.464, 21.907], [7.624, 5.478, 18.419], [9.438, 5.303, 22.387], [4.188, 2.718, 23.491], [0.689, 7.966, 23.489], [7.735, 1.583, 19.816], [7.687, 7.967, 23.488], [2.268, 2.636, 19.146], [6.249, 8.785, 13.801], [9.41, 2.81, 20.047], [7.687, 1.467, 21.906], [0.688, 2.716, 23.49], [0.525, 1.364, 19.712], [2.438, 9.115, 23.92], [8.113, 0.567, 17.966], [0.689, 4.188, 22.101], [0.684, 1.466, 21.905], [2.438, 3.866, 23.918], [9.436, 6.671, 23.859], [7.685, 6.716, 21.904], [8.386, 2.134, 15.794], [0.742, 6.92, 19.808], [5.936, 6.673, 23.859], [9.438, 3.862, 23.912], [0.755, 10.416, 18.417], [2.44, 0.053, 22.392], [2.532, 9.638, 18.392], [5.938, 1.424, 23.861], [5.938, 5.303, 22.388], [0.351, 2.804, 13.507], [9.337, 0.334, 20.339], [7.871, 7.015, 19.739], [4.134, 1.689, 19.769], [7.687, 9.44, 22.101], [5.938, 0.053, 22.391], [9.438, 9.111, 23.912], [5.938, 3.865, 23.916], [6.903, 5.466, 14.548], [4.186, 6.714, 21.902], [10.048, 8.745, 14.073], [2.4, 8.134, 19.73], [7.59, 8.034, 17.893], [5.824, 5.59, 20.29], [4.188, 4.188, 22.102], [4.187, 7.965, 23.489], [4.325, 5.595, 18.137], [8.008, 7.199, 14.468], [7.688, 2.718, 23.49], [4.098, 6.8, 19.722], [5.872, 4.388, 18.637], [4.188, 9.438, 22.102], [2.442, 5.642, 20.292], [9.156, 4.122, 18.531], [2.667, 3.116, 17.252], [9.439, 0.053, 22.389], [0.692, 9.439, 22.102], [2.438, 5.302, 22.389], [7.687, 4.189, 22.1], [6.007, 0.347, 20.142], [1.27, 9.607, 12.102], [4.594, 2.925, 17.687], [10.222, 2.232, 17.752], [9.904, 0.08, 16.02], [9.438, 1.421, 23.862], [0.687, 6.714, 21.904], [5.46, 2.285, 14.204], [6.356, 2.16, 16.123], [1.528, 10.445, 14.768], [6.087, 5.086, 12.879], [4.3, 8.199, 17.985], [3.004, 1.539, 13.3], [3.389, 7.179, 15.892], [8.944, 8.622, 15.989], [7.55, 10.005, 12.847], [7.2, 9.516, 15.57], [7.467, 2.986, 18.219], [2.383, 3.536, 13.115], [9.567, 7.984, 19.827], [6.04, 9.37, 18.307], [4.094, 0.394, 18.263], [9.968, 4.742, 16.827], [6.339, 4.207, 16.056], [4.171, 3.593, 11.971], [2.132, 4.825, 16.331], [6.009, 8.092, 19.918], [9.951, 6.841, 13.224], [2.764, 8.406, 13.863], [4.844, 10.214, 14.109], [8.461, 8.058, 9.621]]}, "structure_after_r2SCAN": {"cell_angstrom": [10.5, 10.5, 29.0], "elements": "O O O O Si O O Si O O O Si O O Si O O Si O O O O O O O O O O Si O Si O Si O O Si O Si O O O O Si O Si O O Si O O Si Si Si O O Si O O O O O Si Si O Si Si O Si Si Si O O O O O O O O O O Hf Hf Hf Hf Hf O Hf O O Hf Hf O O O O O O O O Hf O O O Hf Hf O Hf O O Hf Hf O Hf O O Hf O O O O O O Hf O O Hf Hf Hf O O Hf Hf Hf O Hf O O O O O O O O O Po La O O O La Po O O O Po O Po O O O O O O Po O O Po", "tags": "01000010101100001000110010110110011101110110101010101000111111100011011021212121222121112212122222112212122111122221211112211211211122221111122111111111111111111111111", "positions_angstrom": [[1.927, 1.31, 7.476], [8.094, 6.617, 10.274], [3.949, 4.829, 5.704], [0.362, 1.265, 5.355], [1.901, 1.433, 5.843], [4.692, 8.739, 5.22], [2.201, 2.086, 15.627], [2.369, 4.428, 5.834], [5.083, 1.152, 11.712], [0.579, 6.617, 7.278], [1.611, 4.079, 11.339], [5.096, 4.75, 11.581], [9.398, 4.539, 7.055], [5.057, 4.369, 7.905], [8.849, 8.543, 5.9], [2.846, 0.21, 5.328], [5.718, 8.131, 11.841], [0.757, 1.27, 8.592], [10.086, 7.746, 5.179], [2.122, 8.178, 5.699], [8.134, 2.209, 12.827], [0.295, 6.548, 14.727], [7.41, 8.107, 5.267], [7.438, 3.297, 8.281], [5.27, 2.196, 9.248], [5.612, 6.641, 6.514], [5.028, 7.822, 9.242], [3.215, 8.352, 11.024], [5.364, 5.053, 6.474], [5.436, 7.204, 14.731], [9.001, 1.439, 16.597], [6.166, 9.104, 7.338], [8.04, 3.655, 6.804], [0.569, 2.57, 9.514], [0.141, 5.102, 9.385], [0.207, 10.034, 10.884], [9.86, 1.13, 7.787], [8.174, 0.842, 11.946], [8.589, 4.733, 13.704], [9.51, 3.867, 11.379], [2.357, 2.89, 5.281], [9.758, 0.681, 11.536], [9.223, 3.431, 12.938], [6.804, 4.389, 5.993], [4.488, 1.249, 13.186], [1.598, 4.3, 7.29], [0.686, 6.813, 17.39], [5.981, 8.136, 6.031], [1.181, 6.993, 12.15], [1.528, 5.65, 5.08], [5.776, 1.09, 10.286], [9.491, 1.085, 6.2], [6.002, 3.6, 8.966], [8.904, 10.156, 5.748], [3.611, 9.394, 7.526], [0.962, 7.053, 5.761], [7.376, 1.051, 10.519], [2.133, 9.23, 16.196], [9.865, 8.691, 10.482], [1.028, 0.035, 9.584], [6.124, 4.29, 10.411], [0.448, 5.789, 16.147], [4.619, 7.58, 10.806], [8.875, 8.168, 7.474], [4.966, 9.235, 8.417], [0.256, 5.11, 7.793], [4.287, 6.027, 11.021], [0.296, 3.874, 10.418], [3.306, 9.262, 5.927], [2.174, 8.267, 12.245], [5.296, 10.26, 9.554], [8.444, 2.309, 5.98], [2.213, 6.764, 23.509], [2.26, 0.487, 19.95], [2.209, 1.515, 23.512], [9.372, 5.583, 19.746], [5.711, 9.204, 23.568], [5.553, 2.985, 19.728], [3.958, 1.554, 21.558], [7.403, 5.609, 18.083], [9.212, 5.393, 22.038], [3.961, 2.807, 23.142], [0.462, 8.056, 23.139], [7.539, 1.694, 19.502], [7.46, 8.057, 23.139], [2.053, 2.74, 18.817], [6.17, 8.893, 13.624], [9.196, 2.926, 19.731], [7.46, 1.557, 21.557], [0.461, 2.806, 23.14], [0.306, 1.466, 19.382], [2.212, 9.204, 23.571], [7.899, 0.718, 17.604], [0.463, 4.278, 21.751], [0.457, 1.555, 21.556], [2.212, 3.956, 23.569], [9.21, 6.761, 23.51], [7.458, 6.806, 21.555], [8.157, 2.347, 15.512], [0.514, 7.004, 19.467], [5.709, 6.763, 23.51], [9.211, 3.952, 23.563], [0.552, 10.535, 18.06], [2.214, 0.143, 22.043], [2.323, 9.734, 18.136], [5.711, 1.514, 23.512], [5.711, 5.393, 22.039], [0.171, 2.908, 13.535], [9.118, 0.435, 19.971], [7.692, 7.14, 19.416], [3.93, 1.796, 19.424], [7.461, 9.53, 21.752], [5.711, 0.143, 22.042], [9.212, 9.201, 23.563], [5.712, 3.955, 23.566], [6.812, 5.623, 14.474], [3.959, 6.804, 21.553], [9.969, 8.901, 13.874], [2.158, 8.217, 19.443], [7.44, 8.182, 17.58], [5.56, 5.673, 19.933], [3.961, 4.277, 21.752], [3.961, 8.055, 23.14], [4.052, 5.647, 17.776], [7.918, 7.376, 14.31], [7.462, 2.807, 23.14], [3.86, 6.86, 19.412], [5.666, 4.488, 18.308], [3.961, 9.528, 21.753], [2.208, 5.713, 19.906], [8.938, 4.242, 18.222], [2.486, 3.359, 16.981], [9.213, 0.142, 22.04], [0.465, 9.529, 21.753], [2.212, 5.392, 22.039], [7.461, 4.279, 21.751], [5.808, 0.418, 19.784], [1.294, 9.657, 12.036], [4.382, 2.982, 17.444], [10.023, 2.387, 17.444], [9.715, 0.285, 15.69], [9.212, 1.51, 23.512], [0.46, 6.804, 21.555], [5.177, 2.408, 14.103], [6.132, 2.268, 15.921], [1.382, 10.547, 14.525], [5.98, 5.173, 12.855], [4.087, 8.292, 17.761], [2.842, 1.515, 13.04], [3.28, 7.26, 15.699], [8.763, 8.853, 15.849], [7.542, 10.049, 12.649], [7.062, 9.718, 15.36], [7.262, 3.114, 17.943], [2.237, 3.538, 13.165], [9.382, 8.113, 19.487], [5.823, 9.466, 18.034], [3.927, 0.462, 17.928], [9.73, 4.846, 16.502], [6.09, 4.311, 15.879], [4.042, 3.645, 12.052], [1.896, 5.015, 15.95], [5.839, 8.185, 19.613], [9.775, 7.1, 13.015], [2.758, 8.412, 13.718], [4.757, 10.316, 13.897], [8.108, 8.3, 9.4]]}, "run_times": ["melt and quench of 2 cells with the learned potential PET-MAD, 64 runs (167 atoms): 2,121 to 5,614 s each on 4 vCPUs (AMD EPYC, Intel Xeon).", "r²SCAN relaxation, 128 runs (167 atoms): 525 to 2,650 s each on 16 vCPUs (AMD EPYC, Intel Xeon).", "HSE06 single point, 4 runs (167 atoms): 605 to 1,013 s each on 16 vCPUs (AMD EPYC)."]}